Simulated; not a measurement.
{"formula": "Ta2MnAl3", "space_group": "P6_3/mmc", "property": "relaxed structure and formation energy", "method": {"name": "r²SCAN", "program": "dft", "known_error": "On magnetic metals in our tests, it missed measured formation enthalpies by 0.08 eV per atom and volumes by 2% on average. Its competing phases and elements may have used any of our builds. Put on one zero, their energies agreed within 0.13 meV per atom in nine of ten, but about one magnetic run in fifty ended in another state."}, "notes": ["A learned potential took the relaxation's first steps, and DFT finished it. No distortion of lower symmetry was looked for, except any that an order of spins or orbitals brings, so the crystal may be unstable against one.", "In our tests the cohesive energies of 22 transition metals missed by 0.4 eV per atom on average, and a compound carries its elements' errors in proportion.", "The states at the Fermi level are averaged over about 0.1 eV.", "The formation energy is relative to bcc Ta, antiferromagnetic δ-Mn (lower in r²SCAN than its usual form) and fcc Al.", "r²SCAN can give a metal moments that are too large, or that the real one lacks, and can choose the wrong order."], "caution": "Some of these results are doubtful; see the notes after them.", "structure": {"cell": {"a": 5.084, "c": 8.16}, "sites": [["Ta", "4f", "1/3", "2/3", 0.0605], ["Mn", "2a", 0, 0, 0], ["Al", "6h", 0.8316, 0.6632, 0.25]], "relaxed_in": "r²SCAN", "before_relaxation": {"source": "a calculated one from the Alexandria database", "space_group": "P6_3/mmc", "cell": {"a": 5.066, "c": 8.094}, "sites": [["Ta", "4f", "1/3", "2/3", 0.0629], ["Mn", "2a", 0, 0, 0], ["Al", "6h", 0.8333, 0.6666, 0.25]]}}, "values": {"formation_energy_eV_per_atom": -0.363, "energy_above_hull_meV_per_atom": 0, "cohesive_energy_eV_per_atom": 5.35, "band_gap_eV": 0.0, "states_at_fermi_level_per_eV_per_atom": 0.47, "unenhanced_sommerfeld_coefficient_mJ_per_K2_per_mol_of_atoms": 1.1, "density_g_per_cm3": 9.05, "volume_Å3_per_atom": 15.22, "magnetic_order": "antiferromagnetic", "kind_of_order_is_decided_in_this_method": true, "net_moment_μB_per_formula_unit": 0.0, "formation_energy_with_spin_orbit_eV_per_atom": -0.365, "band_gap_with_spin_orbit_eV": 0.0, "states_at_fermi_level_with_spin_orbit_per_eV_per_atom": 0.47, "dimensions_of_bonding": 3, "is_polar": false, "nearest_neighbours_Å": {"Al–Al": 2.52, "Mn–Al": 2.52, "Ta–Al": 2.92}, "neighbours": {"Ta": "9 Al (3 at 2.92 and 6 at 2.98 Å), 3 Mn at 2.98 Å and 4 Ta (1 at 3.09 and 3 at 3.10 Å)", "Mn": "6 Al at 2.52 Å and 6 Ta at 2.98 Å [icosahedron]", "Al": "4 Al (2 at 2.52 and 2 at 2.57 Å), 2 Mn at 2.52 Å and 6 Ta (2 at 2.92 and 4 at 2.98 Å) [icosahedron]"}, "lowest_mixture_of_other_formulas": [{"formula": "TaMnAl", "space_group": "Imma", "share_of_atoms": 0.5, "formation_energy_eV_per_atom": -0.312, "structure_is_from": "Alexandria"}, {"formula": "TaAl3", "space_group": "I4/mmm", "share_of_atoms": 0.4, "formation_energy_eV_per_atom": -0.369, "structure_is_from": "the Materials Project"}, {"formula": "Ta2Al", "space_group": "P4_2/mnm", "share_of_atoms": 0.1, "formation_energy_eV_per_atom": -0.302, "structure_is_from": "the Materials Project"}], "energy_above_that_mixture_meV_per_atom": -29}, "notes_on_the_results": {"notes": ["The values with spin–orbit coupling rest on a further run, with no atom moved and the spins started along c. All the others leave it out. The coupling's change in the states at the Fermi level is only rough, above all near a band's edge, since its tetrahedra aren't corrected for the bands' curvature.", "The hull is built from a list of measured and predicted phases of these elements, in the same method. Most of those were relaxed by a learned potential and then loosely by DFT, which in a few left the potential's cell as it was. Where a further search of such a phase's structure and magnetic order ended lower and lowers the hull, that result counts.", "Another structure of this formula, one from Alexandria in space group R-3m, lies 2 meV per atom below the crystal, which counts as a tie, and has nearly the same volume.", "A non-collinear magnetic order, of which none was calculated, is likely to be lower.", "In its magnetic order, a distortion strains the crystal by up to 0.3%, which is averaged out in the structure that is given."]}, "run_times": {"relaxation_and_ground_state": ["The learned potential PET-OMat, first guess at the structure, which DFT may not use (12 atoms): 11 s on 4 vCPUs (AMD EPYC).", "r²SCAN single point, 3 runs (12 atoms, spin-polarised): from 13 s (75 k-points) to 17 s (384 k-points, light settings) on 4 vCPUs (Intel Xeon), summing to 45 s.", "r²SCAN single point, 10 runs (spin-polarised): from 3 s (12 atoms, 320 k-points, light settings) to 1.8 min (24 atoms, 256 k-points, light settings) on 16 vCPUs, summing to 3.7 min.", "r²SCAN relaxation, 3 runs (spin-polarised): from 7 s (12 atoms, 320 k-points, 6 steps) to 27 s (24 atoms, 108 k-points, 5 steps) on 16 vCPUs, summing to 52 s.", "r²SCAN single point with band energies (24 atoms, 250 k-points, bands at 137 k-points, spin-polarised): 58 s on 16 vCPUs (Intel Xeon).", "r²SCAN single point with density of states (24 atoms, 54 k-points, 432-point k-mesh for the density of states, spin-polarised): 34 s on 16 vCPUs (Intel Xeon).", "r²SCAN+SOC single point with density of states (24 atoms, 54 k-points, 432-point k-mesh for the density of states): 52 s on 16 vCPUs (AMD EPYC).", "Together these used 1.9 vCPU-hours."]}}